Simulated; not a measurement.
{"formula": "Ag2BiCl5", "space_group": "C2/c", "property": "refractive index and optical absorption", "method": {"name": "r²SCAN+rVV10 by independent particles, moved to HSE06's gap, without excitons, local fields, phonons or spin–orbit coupling", "program": "dft", "known_error": "In our tests on 54 crystals with direct gaps over 1.2 eV, it missed the refractive index measured below the gap by 3% on average, while Abbe numbers were about a quarter too high, and absorption near the edge was often only half the measured."}, "notes": ["If p, d or f levels of Bi form a band edge, spin–orbit coupling mixes them, which can brighten a weak or forbidden transition, though not one that parity forbids.", "The onsets share the error of HSE06's gap. In our tests on 56 compounds of Tl, Pb or Bi, HSE06 without spin–orbit coupling missed the measured gap by 0.5 eV on average, and was usually too wide.", "Coordinates of k are in the reciprocal axes of the conventional cell.", "The remaining notes are on the crystal's structure and ground state.", "r²SCAN+rVV10 puts Cu's and Ag's filled d levels too high, so such a compound's gap is typically 1 to 2 eV too narrow, and can close.", "With spin–orbit coupling a gap in r²SCAN+rVV10 is usually too narrow, so it needn't be nearer the real one than the gap without."], "caution": "Some of these results are doubtful; see the notes after them.", "values": {"refractive_index_at_long_wavelengths": 2.1, "electronic_permittivity": 4.39, "refractive_index_at_589_nm": 2.19, "refractive_index_at_589_nm_by_polarisation": {"at 32° from c": 2.15, "at 51° from a": 2.19, "along b": 2.23}, "birefringence_at_long_wavelengths": 0.07, "birefringence_at_589_nm": 0.079, "abbe_number": 15, "onset_of_direct_absorption_at_1_per_μm_eV": 3.35, "onset_above_band_gap_eV": 0.13, "onset_of_direct_absorption_at_10_per_μm_eV": 3.93, "direct_absorption_at_589_nm_per_μm": 0, "efficiency_of_an_ideal_solar_cell_0.5_μm_thick_by_direct_absorption_percent": 1.9}, "structure": {"cell": {"a": 12.66, "b": 7.077, "c": 9.706, "beta": 108.8}, "sites": [["Ag", "8f", 0.1231, 0.4771, 0.1912], ["Bi", "4a", 0, 0, 0], ["Cl", "4e", 0, 0.8116, 0.25], ["Cl", "8f", 0.0921, 0.3266, 0.4436], ["Cl", "8f", 0.2017, 0.1482, 0.1389]], "relaxed_in": "r²SCAN+rVV10", "starting_structure": "a calculated one from the Alexandria database"}, "ground_state": {"method": "r²SCAN+rVV10", "program": "dft", "energy_above_hull_meV_per_atom": 24, "magnetic_order": "none"}, "notes_on_the_results": {"notes": ["Every transition is moved up by 0.82 eV, which makes the least direct gap 3.35 eV, as in HSE06. The band gap in HSE06 is 3.21 eV, and without phonons nothing is absorbed between the two.", "The transition across r²SCAN+rVV10's least direct gap, at a point near k = (0.13, 0.51, −0.04), is weak: its Kane energy 2|p|²/m is 0.26 eV, as a mean over polarisations. The first transition at that point whose mean Kane energy is 1 eV or more lies 1.11 eV higher.", "The polarisations' onsets lie close together: their spread, from where one reaches 1 per μm to where all do, is 0.08 eV.", "Up to 10 eV, the mean ε₂, smoothed by 0.1 eV, has peaks of 4.3 at 4.6 eV, 4.1 at 5.8 eV and 4.9 at 7.0 eV.", "Spin–orbit coupling, which is left out, narrows the least direct gap by 0.76 eV, and may move the onsets by as much. The Abbe number would be lower, with the edge so near to blue light. A solar cell's efficiency could be far from this one."]}, "run_times": {"this_property": ["HSE06 single point with band energies (16 atoms, 30 k-points, bands at 5 k-points): 20 s on 16 vCPUs (AMD EPYC).", "r²SCAN+rVV10 single point with independent-particle optics (16 atoms, 48 k-points, 24-point k-mesh for the optics, 163 bands, k·p interpolation between the k-points): 2.3 min on 4 vCPUs (Intel Xeon).", "r²SCAN+rVV10 single point with independent-particle optics (16 atoms, 48 k-points, 1 k-point for the optics, 33 empty bands): 80 s on 4 vCPUs (Intel Xeon).", "Together these used 20 vCPU-minutes."]}}